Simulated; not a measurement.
{"formula": "CuZn", "space_group": "Pm-3m", "property": "the elastic constants, and the bulk, shear and Young's moduli", "method": {"name": "small strains, starting from the crystal as relaxed in vdW-DF2", "program": "VASP 6.6.1", "run_in": "vdW-DF2", "as_run": ["VASP strained the relaxed crystal, in vdW-DF2."], "in_general": "The cell is strained slightly along each independent direction, its atoms are relaxed, and the elastic constants are read from the stresses, in the ground state's own method and magnetic order. The moduli are Hill's means for a dense polycrystal at 0 K. They say how a perfect crystal gives at first, and nothing of when it yields or breaks. Our DFT code, VASP or ABINIT gives the forces and stresses, and our own scripts fit the constants to them. Outside our DFT code they also relax the atoms, and they correct VASP's stress for its cutoff."}, "notes": ["VASP strained the relaxed crystal, in vdW-DF2."], "caution": "Some of these results are doubtful; see the notes after them.", "values": {"bulk_modulus_in_GPa": 78, "shear_modulus_in_GPa": 17, "Young's_modulus_in_GPa": 48}, "structure": {"cell": {"a": 3.07}, "sites": [["Cu", "1a", 0, 0, 0], ["Zn", "1b", 0.5, 0.5, 0.5]], "relaxed_in": "vdW-DF2", "starting_structure": "a measured one from the Crystallography Open Database"}, "notes_on_the_results": {"notes": ["Elastic constants in GPa (atoms relaxed under strains of about 2%): C₁₁ = 80.4, C₁₂ = 77.4, C₄₄ = 50.6.", "A polycrystal, by Hill's mean: bulk modulus 78.4 GPa, shear modulus 17.2 GPa, Young's modulus 48.2 GPa, Poisson's ratio 0.40. The crystal is so anisotropic that the mean is only a rough guide, since Reuss's and Voigt's bounds put the shear modulus between 3.5 and 31.0 GPa."]}, "run_times": {"this_calculation": ["The learned potential PET-OMat, finite-difference Hessian to precondition DFT's relaxation, 2 runs (2 atoms): 1 s each on 4 vCPUs (Intel Xeon).", "VASP, vdW-DF2 relaxation in a fixed cell for the elastic constants, 2 runs (2 atoms, 27×27×27 k-mesh, 1 step): 5.7 to 7.1 min each on 16 vCPUs (AMD EPYC).", "Together these used 3.4 vCPU-hours."]}}